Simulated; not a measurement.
{"formula": "MgF2", "space_group": "P4_2/mnm", "property": "relaxed structure and ground state", "method": {"name": "MS2", "program": "VASP 6.6.1", "in_general": "The crystal is relaxed with density functional theory in VASP, a plane-wave PAW code, using MS2, a meta-GGA functional, with spin. DFT starts from a learned potential's guess (PET-MAD or PET-OMat) where that lies near the starting structure, and from the starting structure too where the guess goes far. A few collinear magnetic orders are tried wherever a moment survives, and the relaxation keeps the starting symmetry unless such an order lowers it. All this is at 0 K, for perfectly ordered crystals, without zero-point energy, spin–orbit coupling, a Hubbard U or long-range dispersion forces. VASP gives the energies, forces and stresses, and our own optimiser moves the atoms and the cell, with the stress corrected for the finite cutoff. In our tests, runs on one structure settled in states up to 0.17 eV per atom apart, and volumes were up to 8% too small."}, "values": {"volume_Å3_per_atom": 10.83, "density_g_per_cm3": 3.18, "formation_energy_eV_per_atom": -3.536, "band_gap_eV": 7.54, "least_direct_gap_eV": 7.54, "magnetic_order": "none"}, "structure": {"cell": {"a": 4.619, "c": 3.045}, "sites": [["Mg", "2a", 0, 0, 0], ["F", "4f", 0.3032, 0.3032, 0]], "relaxed_in": "MS2", "starting_structure": "a measured one from the Crystallography Open Database", "before_relaxation": {"space_group": "P4_2/mnm", "cell": {"a": 4.625, "c": 3.052}, "sites": [["Mg", "2a", 0, 0, 0], ["F", "4f", 0.303, 0.303, 0]]}}, "measured": ["Measured at an unlisted temperature: a = 4.625 Å and c = 3.052 Å (Baur, Acta Crystallographica, 1956; COD 9007434). The relaxed volume is 0.5% smaller. In the measured cell, the relaxed fractional coordinates put every atom within 0.01 Å of its measured place."], "notes_on_the_results": {"notes": ["Relaxed MgF₂: space group P4_2/mnm, 6 atoms in the primitive cell, 10.83 Å³ per atom, 3.18 g/cm³", "Neighbours: Mg has 6 F (2 at 1.98 and 4 at 1.99 Å) [MgF₆ octahedron, angles 80 to 100°]. F has 3 Mg (1 at 1.98 and 2 at 1.99 Å). The shortest Mg–Mg distance is 3.04 Å.", "Formation energy: −3.536 eV per atom, from hcp Mg (space group P6_3/mmc) and F₂ molecules.", "Magnetism: no moments survive from a start with parallel spins.", "Band gap (MS2): 7.54 eV, direct, at Γ."]}, "run_times": {"this_calculation": ["VASP, MS2 single point, 2 runs (6 atoms): 25 s (300 k-points) and 27 s (72 k-points, spin-polarised, light settings) on 4 vCPUs (Intel Xeon).", "The learned potential PET-OMat, finite-difference Hessian to precondition DFT's relaxation (6 atoms): 8 s on 4 vCPUs (Intel Xeon).", "VASP, MS2 relaxation (6 atoms, 72 k-points, 3 steps): 58 s on 4 vCPUs (Intel Xeon).", "VASP, MS2 single point with band energies (6 atoms, 128 k-points, bands at 111 k-points): 76 s on 4 vCPUs (Intel Xeon).", "Together these used 13 vCPU-minutes."]}}